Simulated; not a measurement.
{"formula": "C8H8N2O4S2", "space_group": "P2_1/c", "property": "electric field gradients and quadrupole couplings", "method": {"name": "r²SCAN+rVV10", "program": "dft", "known_error": "In our tests on 74 crystals, 83 quadrupole couplings of various elements lay typically 10% from the measured ones, and within 25% four times in five, though small ones can be far off."}, "notes": ["The gradients are for atoms at rest. Vzz is the tensor's principal value of largest size. A coupling is the size of eQVzz/h, for the isotope's tabulated quadrupole moment Q (Stone, IAEA, INDC(NDS)-0833, 2021). A site's number counts its element's sites in the structure's order.", "Our tests had no ²H, and no ¹⁴N in a molecule. Where water or a CH₃, NH₃ or NH₄ group turns, a measured coupling is an average, and can be far smaller.", "The remaining notes are on the crystal's structure and ground state.", "In a crystal of molecules, the gap in r²SCAN+rVV10 was typically 35 to 45% narrower than by G₀W₀ in our tests."], "caution": "Some of these results are doubtful; see the notes after them.", "values": {"sites": {"C1": {"Vzz_1e21_V_per_m2": 3.69, "asymmetry": 0.43}, "C2": {"Vzz_1e21_V_per_m2": -2.81, "asymmetry": 0.46}, "C3": {"Vzz_1e21_V_per_m2": 3.51, "asymmetry": 0.72}, "C4": {"Vzz_1e21_V_per_m2": 4.83, "asymmetry": 0.21}, "H1": {"Vzz_1e21_V_per_m2": 2.64, "asymmetry": 0.09, "isotope": "2H", "quadrupole_coupling_size_MHz": 0.183, "highest_NQR_line_MHz": 0.141}, "H2": {"Vzz_1e21_V_per_m2": 2.7, "asymmetry": 0.08, "isotope": "2H", "quadrupole_coupling_size_MHz": 0.187, "highest_NQR_line_MHz": 0.144}, "H3": {"Vzz_1e21_V_per_m2": 2.61, "asymmetry": 0.08, "isotope": "2H", "quadrupole_coupling_size_MHz": 0.181, "highest_NQR_line_MHz": 0.139}, "H4": {"Vzz_1e21_V_per_m2": 2.61, "asymmetry": 0.09, "isotope": "2H", "quadrupole_coupling_size_MHz": 0.18, "highest_NQR_line_MHz": 0.139}, "O1": {"Vzz_1e21_V_per_m2": 16.1, "asymmetry": 0.62, "isotope": "17O", "quadrupole_coupling_size_MHz": 9.94, "highest_NQR_line_MHz": 2.8}, "O2": {"Vzz_1e21_V_per_m2": -14.8, "asymmetry": 0.09, "isotope": "17O", "quadrupole_coupling_size_MHz": 9.16, "highest_NQR_line_MHz": 2.74}, "N": {"Vzz_1e21_V_per_m2": -6.35, "asymmetry": 0.15, "Vzz_axis": "at 89° to its shortest bond (to C)", "isotope": "14N", "quadrupole_coupling_size_MHz": 3.14, "highest_NQR_line_MHz": 2.47}, "S": {"Vzz_1e21_V_per_m2": -19.7, "asymmetry": 0.86, "isotope": "33S", "quadrupole_coupling_size_MHz": 33.1, "highest_NQR_line_MHz": 18.5}}}, "structure": {"cell": {"a": 6.976, "b": 12.026, "c": 6.218, "beta": 104.82}, "sites": [["C", "4e", 0.0096, 0.0633, 0.0052], ["C", "4e", 0.0661, 0.1336, 0.6466], ["C", "4e", 0.3358, 0.1105, 0.9401], ["C", "4e", 0.4039, 0.1499, 0.7435], ["H", "4e", 0.0806, 0.0902, 0.1743], ["H", "4e", 0.1346, 0.6034, 0.5505], ["H", "4e", 0.4834, 0.2288, 0.775], ["H", "4e", 0.4949, 0.0874, 0.6888], ["O", "4e", 0.2224, 0.1655, 0.572], ["O", "4e", 0.4317, 0.0918, 0.1282], ["N", "4e", 0.1324, 0.1006, 0.864], ["S", "4e", 0.1622, 0.6362, 1.007]], "relaxed_in": "r²SCAN+rVV10", "starting_structure": "a measured one from the Crystallography Open Database"}, "ground_state": {"method": "r²SCAN+rVV10", "program": "dft", "energy_above_hull_meV_per_atom": 242, "magnetic_order": "none"}, "notes_on_the_results": {"notes": ["By Löwdin's projections, N's p orbital along the axis of Vzz holds 1.51 electrons, and the two across it 1.20 each on average. These counts move charge from anions to cations, so they compare only between sites with like neighbours, and to about 0.03 electron. In our tests such counts followed large changes of a gradient, but not always those of about 10%.", "Where the asymmetry is near 1, Vzz's sign and axis say little.", "The remaining notes are on the crystal's structure and ground state.", "The crystal's relaxation moved far from the starting structure.", "Its cell's c ends 12% shorter than in the measured structure from which it began. The calculation leaves out thermal and zero-point expansion."]}, "run_times": {"this_property": ["r²SCAN+rVV10 single point with electric field gradients (48 atoms, 90 k-points): 14 s on 16 vCPUs (AMD EPYC).", "r²SCAN+rVV10 single point (48 atoms, 90 k-points): 27 s on 16 vCPUs (AMD EPYC).", "Together these used 11 vCPU-minutes."]}}